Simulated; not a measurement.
{"formula": "Sr2CaWO6", "space_group": "Pmmn", "property": "orbital make-up of the electronic states", "method": {"name": "r²SCAN, with Löwdin's projections of the states", "program": "our DFT code", "known_error": "In our tests on 61 crystals, our DFT code and VASP agreed within 0.05 eV on a centre and 1 point on a share nine times in ten, but another choice of orbitals often changes a share by 10 to 60% of itself, and typically moves a centre by 0.1 eV, or by 0.3 for an early metal's d and 0.7 for a metal's p."}, "notes": ["Our DFT code projects the states on free atoms' orbitals, made orthogonal by Löwdin's method, and our own script averages over energy, so counts and shares are approximate.", "A shell's centre is the mean energy of the middle 80% of its filled states, over all its element's atoms, and its marks are the means around their 10% and 90% points. Its count includes its share of the bonds, so a formally empty shell has one too.", "What a shell has below the lowest energy that is counted, as in the 2s bands of N, O and F, is left out, so its count can be short.", "Energies are from the valence-band top, and states are counted down to −12 eV. A shell may have gaps between its marks, so its centre is a mean and needn't be a level. Weight in a distant band can pull a mark far out, and the centre too.", "The shares of the highest filled and the lowest empty state are means over any states that are degenerate with them. Those within 0.3 eV can differ, since a flatter band nearby can outweigh that state.", "The rest of the states lies in shells that aren't named, such as most elements' outer s, or in no orbital, as between the atoms. Most metals' empty p shells aren't projected on, so their neighbours' counts and shares take in part of that weight.", "The empty d shells of Sr and Ca are projected on for the shares, and not for the counts.", "The d shells of Sr and Ca are wide enough to take in part of the neighbours' states, so their weight in the filled states can be too high.", "These states are calculated without spin–orbit coupling, which would split W 5d.", "The remaining notes are on the crystal's structure and ground state.", "A real form can lie above another if it is made at high pressure or temperature. DFT can also misrank two forms, as r²SCAN puts rutile above anatase, and hcp Co above bcc.", "In a wide-gap oxide of Ti, V, Nb, Ta, Mo or W, the gap in r²SCAN is typically 0 to 15% below the measured edge of absorption, by our tests."], "structure": {"origin_choice": 2, "cell": {"a": 5.78, "b": 8.243, "c": 5.98}, "sites": [["Sr", "4e", 0.25, 0.0115, 0.2105], ["Ca", "2a", 0.25, 0.25, 0.731], ["W", "2b", 0.25, 0.75, 0.7589], ["O", "4e", 0.25, 0.5186, 0.7777], ["O", "4f", 0.5089, 0.25, 0.4519], ["O", "4f", 0.5191, 0.25, 0.0019]], "relaxed_in": "r²SCAN", "starting_structure": "a calculated one from the Materials Project"}, "values": {"filled_shells": {"W 5d": {"electrons_per_atom": 3.0, "centre_eV": -4.19, "lower_mark_eV": -4.5, "upper_mark_eV": -3.8}, "O 2p": {"electrons_per_atom": 5.1, "centre_eV": -2.01, "lower_mark_eV": -4.3, "upper_mark_eV": -0.5}}, "shares_within_0.3_eV_of_the_valence_band_top_percent": {"O 2p": 97, "Sr 4d": 2, "the rest": 1}, "shares_within_0.3_eV_of_the_conduction_band_bottom_percent": {"W 5d": 60, "O 2p": 17, "Ca 3d": 10, "Sr 4d": 9, "the rest": 4}, "shares_of_the_highest_filled_state_percent": {"O 2p": 97, "Sr 4d": 2, "the rest": 1}, "shares_of_the_lowest_empty_state_percent": {"W 5d": 63, "O 2p": 11, "Sr 4d": 11, "Ca 3d": 11, "the rest": 4}}, "ground_state": {"method": "r²SCAN", "program": "our DFT code", "energy_above_hull_meV_per_atom": 65, "magnetic_order": "none"}, "notes_on_the_results": {"notes": ["The remaining notes are on the crystal's structure and ground state.", "The crystal's relaxation began in space group Pmm2 with 20 atoms in the primitive cell, and ended within 0.03 Å of the higher symmetry of space group Pmmn.", "The crystal lies 65 meV per atom above another structure of this formula, a measured one (COD 2104688) in space group P2_1/c."]}, "run_times": {"this_property": ["Our DFT code, r²SCAN single point with density of states, 2 runs (20 atoms, 75 k-points, 700-point k-mesh for the density of states): 31 s each on 16 vCPUs (AMD EPYC).", "Of these, the runs added for the analysis of the shells (methods run: r²SCAN) used 8.3 vCPU-minutes.", "Of these, the runs added for the analysis of the band edges (methods run: r²SCAN) used 8.3 vCPU-minutes.", "A calculation may also rest on runs that weren't added for it."]}}